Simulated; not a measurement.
{"formula": "RbCl", "space_group": "Fm-3m", "property": "the elastic constants, and the bulk, shear and Young's moduli", "method": {"name": "small strains, starting from the crystal as relaxed in vdW-DF2", "program": "VASP 6.6.1", "run_in": "vdW-DF2", "as_run": ["VASP strained the relaxed crystal, in vdW-DF2."], "in_general": "The cell is strained slightly along each independent direction, its atoms are relaxed, and the elastic constants are read from the stresses, in the ground state's own method and magnetic order. The moduli are Hill's means for a dense polycrystal at 0 K. They say how a perfect crystal gives at first, and nothing of when it yields or breaks. Our DFT code, VASP or ABINIT gives the forces and stresses, and our own scripts fit the constants to them. Outside our DFT code they also relax the atoms, and they correct VASP's stress for its cutoff."}, "notes": ["VASP strained the relaxed crystal, in vdW-DF2."], "caution": "Some of these results are doubtful; see the notes after them.", "structure": {"cell": {"a": 6.675}, "sites": [["Rb", "4a", 0, 0, 0], ["Cl", "4b", 0.5, 0.5, 0.5]], "relaxed_in": "vdW-DF2", "starting_structure": "a measured one from the Crystallography Open Database"}, "values": {"bulk_modulus_in_GPa": 17, "shear_modulus_in_GPa": 9, "Young's_modulus_in_GPa": 22}, "notes_on_the_results": {"notes": ["Elastic constants in GPa (atoms relaxed under strains of about 1%): C₁₁ = 42.8, C₁₂ = 4.6, C₄₄ = 4.7.", "A polycrystal, by Hill's mean: bulk modulus 17.3 GPa, shear modulus 8.6 GPa, Young's modulus 22.1 GPa, Poisson's ratio 0.29. The crystal is so anisotropic that the mean is only a rough guide, since Reuss's and Voigt's bounds put the shear modulus between 6.7 and 10.4 GPa."]}, "run_times": {"this_calculation": ["The learned potential PET-OMat, finite-difference Hessian to precondition DFT's relaxation, 2 runs (2 atoms): 1 s each on 4 vCPUs (AMD EPYC).", "VASP, vdW-DF2 relaxation in a fixed cell for the elastic constants, 2 runs (2 atoms, 6×6×6 k-mesh, 1 step): 24 to 26 s each on 16 vCPUs (AMD EPYC).", "Together these used 13 vCPU-minutes."]}}